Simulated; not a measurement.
{"series": "Core levels of the products of the adsorption of Si2Cl6 on the close-packed faces of bare metals", "what_changes": "the metal", "about": "These values are gathered from the members' own records, and the series may have further members that aren't given here. A pair of members is compared in the methods that have both. The methods disagree on it if two put it in opposite orders, each by more than any stated margin, and it's otherwise too close to tell if one is within that margin. Signs are counted likewise. A percentage is null where the mean size is within the margin. Agreement between methods doesn't show that they're right.", "quantities": [{"quantity": "Si 2p3/2 binding energy from the Fermi level, in eV", "methods_and_checks": ["Plane-wave PAW DFT in VASP 6.6.1, as the difference of total energies with and without a core hole, corrected on a surface for the hole's periodic images. Each functional takes the same structure, which r²SCAN+rVV10 in our DFT code relaxed, mostly from a learned potential's proposal. Each element's binding energies are tied to one measured line, so the functionals' agreement on their size shows little, and it's their changes between members that test them. The runs have a frozen core, and on our test molecules r²SCAN's 2p shifts of Al, Si, P and S were on average 6 to 7% larger than all-electron PySCF's, by up to 0.6 eV, and some metals' were off by as large a share or more. A small shift whose initial- and final-state parts nearly cancel can be off by a larger one. A member with unlike atoms of an element gives the sort that its note names. Unless the quantity names an element, that atom can be of another element from one member to the next, as the one that binds comes first. Outside metals each face has its own zero, its vacuum level, so a change of binding energy between faces includes that of their potentials, and spectra wouldn't show it as it stands. Members can differ in their site and coverage, and their own records have the known errors."], "members": [{"member": "bare Al(111)", "note": "2p3/2 of Si in Cl5Si2, bonded to 2 Cl and Si, and to Al of the surface; its sort is unchecked against measurements", "r²SCAN": 101.05, "RPBE": 101.01, "PBEsol": 101.08}, {"member": "bare Co(0001)", "note": "2p3/2 of Si in ClSi, bonded to Cl, and to 3 Co of the surface; its sort is unchecked against measurements", "r²SCAN": 99.87, "RPBE": 99.97, "PBEsol": 100.08}, {"member": "bare Cu(111)", "note": "2p3/2 of Si in Cl5Si2, bonded to 2 Cl and Si, and to 3 Cu of the surface; its sort is unchecked against measurements", "r²SCAN": 100.96, "RPBE": 100.95, "PBEsol": 100.98}, {"member": "bare Mo(110)", "note": "2p3/2 of Si in ClSi, bonded to Cl, and to 4 Mo of the surface; its sort is unchecked against measurements", "r²SCAN": 99.4, "RPBE": 99.47, "PBEsol": 99.6}, {"member": "bare Ru(0001)", "note": "2p3/2 of Si in ClSi, bonded to Cl, and to 3 Ru of the surface; its sort is unchecked against measurements", "r²SCAN": 99.83, "RPBE": 99.86, "PBEsol": 99.97}, {"member": "bare Rh(111)", "note": "2p3/2 of Si in Cl2Si, bonded to 2 Cl, and to 3 Rh of the surface; its sort is unchecked against measurements", "r²SCAN": 100.53, "RPBE": 100.52, "PBEsol": 100.58}, {"member": "bare Pd(111)", "note": "2p3/2 of Si in ClSi, bonded to Cl, and to 3 Pd of the surface; its sort is unchecked against measurements", "r²SCAN": 100.0, "RPBE": 100.02, "PBEsol": 100.11}, {"member": "bare Ta(110)", "note": "2p3/2 of Si, bonded to 4 Ta of the surface; its sort is unchecked against measurements", "r²SCAN": 97.73, "RPBE": 97.92, "PBEsol": 98.12}, {"member": "bare W(110)", "note": "2p3/2 of Si in ClSi, bonded to Cl, and to 4 W of the surface; its sort is unchecked against measurements", "r²SCAN": 99.51, "RPBE": 99.57, "PBEsol": 99.69}, {"member": "bare Ir(111)", "note": "2p3/2 of Si in Cl2Si, bonded to 2 Cl, and to 3 Ir of the surface; its sort is unchecked against measurements", "r²SCAN": 100.44, "RPBE": 100.43, "PBEsol": 100.5}, {"member": "bare Pt(111)", "note": "2p3/2 of Si in Cl2Si, bonded to 2 Cl, and to 3 Pt of the surface; its sort is unchecked against measurements", "r²SCAN": 100.72, "RPBE": 100.69, "PBEsol": 100.75}], "agreement": {"margin": 0.1, "all methods": {"on_each_member's_sign": {"agree": 11, "disagree": 0}, "on_each_pair's_order": {"agree": 50, "disagree": 0, "too_close_to_tell": 5}}, "RPBE against r²SCAN": {"on_each_member's_sign": {"agree": 11, "disagree": 0}, "on_each_pair's_order": {"agree": 50, "disagree": 0, "too_close_to_tell": 5}, "mean_difference": 0.0336, "mean_absolute_difference_as_percent_of_the_mean_size": 0.1, "mean_absolute_difference_in_changes_between_members_as_percent_of_their_mean_size": 7.3}, "PBEsol against r²SCAN": {"on_each_member's_sign": {"agree": 11, "disagree": 0}, "on_each_pair's_order": {"agree": 50, "disagree": 0, "too_close_to_tell": 5}, "mean_difference": 0.129, "mean_absolute_difference_as_percent_of_the_mean_size": 0.1, "mean_absolute_difference_in_changes_between_members_as_percent_of_their_mean_size": 12.0}}}, {"quantity": "shift from free Si2Cl6's Si bonded to 3 Cl and Si, in eV", "methods_and_checks": ["Plane-wave PAW DFT in VASP 6.6.1, as the difference of total energies with and without a core hole, corrected on a surface for the hole's periodic images. Each functional takes the same structure, which r²SCAN+rVV10 in our DFT code relaxed, mostly from a learned potential's proposal. Each element's binding energies are tied to one measured line, so the functionals' agreement on their size shows little, and it's their changes between members that test them. The runs have a frozen core, and on our test molecules r²SCAN's 2p shifts of Al, Si, P and S were on average 6 to 7% larger than all-electron PySCF's, by up to 0.6 eV, and some metals' were off by as large a share or more. A small shift whose initial- and final-state parts nearly cancel can be off by a larger one. A member with unlike atoms of an element gives the sort that its note names. Unless the quantity names an element, that atom can be of another element from one member to the next, as the one that binds comes first. Outside metals each face has its own zero, its vacuum level, so a change of binding energy between faces includes that of their potentials, and spectra wouldn't show it as it stands. Members can differ in their site and coverage, and their own records have the known errors."], "members": [{"member": "bare Al(111)", "note": "2p3/2 of Si in Cl5Si2, bonded to 2 Cl and Si, and to Al of the surface; counted from free Si2Cl6's Si bonded to 3 Cl and Si; its sort is unchecked against measurements", "r²SCAN": -4.07, "RPBE": -3.97, "PBEsol": -3.87}, {"member": "bare Co(0001)", "note": "2p3/2 of Si in ClSi, bonded to Cl, and to 3 Co of the surface; counted from free Si2Cl6's Si bonded to 3 Cl and Si; its sort is unchecked against measurements", "r²SCAN": -4.3, "RPBE": -4.2, "PBEsol": -3.87}, {"member": "bare Cu(111)", "note": "2p3/2 of Si in Cl5Si2, bonded to 2 Cl and Si, and to 3 Cu of the surface; counted from free Si2Cl6's Si bonded to 3 Cl and Si; its sort is unchecked against measurements", "r²SCAN": -3.37, "RPBE": -3.39, "PBEsol": -3.15}, {"member": "bare Mo(110)", "note": "2p3/2 of Si in ClSi, bonded to Cl, and to 4 Mo of the surface; counted from free Si2Cl6's Si bonded to 3 Cl and Si; its sort is unchecked against measurements", "r²SCAN": -5.15, "RPBE": -5.03, "PBEsol": -4.71}, {"member": "bare Ru(0001)", "note": "2p3/2 of Si in ClSi, bonded to Cl, and to 3 Ru of the surface; counted from free Si2Cl6's Si bonded to 3 Cl and Si; its sort is unchecked against measurements", "r²SCAN": -4.3, "RPBE": -4.23, "PBEsol": -3.91}, {"member": "bare Rh(111)", "note": "2p3/2 of Si in Cl2Si, bonded to 2 Cl, and to 3 Rh of the surface; counted from free Si2Cl6's Si bonded to 3 Cl and Si; its sort is unchecked against measurements", "r²SCAN": -3.52, "RPBE": -3.47, "PBEsol": -3.18}, {"member": "bare Pd(111)", "note": "2p3/2 of Si in ClSi, bonded to Cl, and to 3 Pd of the surface; counted from free Si2Cl6's Si bonded to 3 Cl and Si; its sort is unchecked against measurements", "r²SCAN": -3.9, "RPBE": -3.86, "PBEsol": -3.54}, {"member": "bare Ta(110)", "note": "2p3/2 of Si, bonded to 4 Ta of the surface; counted from free Si2Cl6's Si bonded to 3 Cl and Si; its sort is unchecked against measurements", "r²SCAN": -6.57, "RPBE": -6.38, "PBEsol": -6.04}, {"member": "bare W(110)", "note": "2p3/2 of Si in ClSi, bonded to Cl, and to 4 W of the surface; counted from free Si2Cl6's Si bonded to 3 Cl and Si; its sort is unchecked against measurements", "r²SCAN": -4.76, "RPBE": -4.7, "PBEsol": -4.45}, {"member": "bare Ir(111)", "note": "2p3/2 of Si in Cl2Si, bonded to 2 Cl, and to 3 Ir of the surface; counted from free Si2Cl6's Si bonded to 3 Cl and Si; its sort is unchecked against measurements", "r²SCAN": -3.18, "RPBE": -3.17, "PBEsol": -2.91}, {"member": "bare Pt(111)", "note": "2p3/2 of Si in Cl2Si, bonded to 2 Cl, and to 3 Pt of the surface; counted from free Si2Cl6's Si bonded to 3 Cl and Si; its sort is unchecked against measurements", "r²SCAN": -2.67, "RPBE": -2.73, "PBEsol": -2.47}], "agreement": {"margin": 0.1, "all methods": {"on_each_member's_sign": {"agree": 11, "disagree": 0}, "on_each_pair's_order": {"agree": 51, "disagree": 0, "too_close_to_tell": 4}}, "RPBE against r²SCAN": {"on_each_member's_sign": {"agree": 11, "disagree": 0}, "on_each_pair's_order": {"agree": 53, "disagree": 0, "too_close_to_tell": 2}, "mean_difference": 0.06, "mean_absolute_difference_as_percent_of_the_mean_size": 1.8, "mean_absolute_difference_in_changes_between_members_as_percent_of_their_mean_size": 6.6}, "PBEsol against r²SCAN": {"on_each_member's_sign": {"agree": 11, "disagree": 0}, "on_each_pair's_order": {"agree": 51, "disagree": 0, "too_close_to_tell": 4}, "mean_difference": 0.335, "mean_absolute_difference_as_percent_of_the_mean_size": 8.1, "mean_absolute_difference_in_changes_between_members_as_percent_of_their_mean_size": 10.5}}}, {"quantity": "Cl 2p3/2 binding energy from the Fermi level, in eV", "methods_and_checks": ["Plane-wave PAW DFT in VASP 6.6.1, as the difference of total energies with and without a core hole, corrected on a surface for the hole's periodic images. Each functional takes the same structure, which r²SCAN+rVV10 in our DFT code relaxed, mostly from a learned potential's proposal. Each element's binding energies are tied to one measured line, so the functionals' agreement on their size shows little, and it's their changes between members that test them. The runs have a frozen core, and on our test molecules r²SCAN's 2p shifts of Al, Si, P and S were on average 6 to 7% larger than all-electron PySCF's, by up to 0.6 eV, and some metals' were off by as large a share or more. A small shift whose initial- and final-state parts nearly cancel can be off by a larger one. A member with unlike atoms of an element gives the sort that its note names. Unless the quantity names an element, that atom can be of another element from one member to the next, as the one that binds comes first. Outside metals each face has its own zero, its vacuum level, so a change of binding energy between faces includes that of their potentials, and spectra wouldn't show it as it stands. Members can differ in their site and coverage, and their own records have the known errors."], "members": [{"member": "bare Al(111)", "note": "2p3/2 of Cl, bonded to Al of the surface; its sort is unchecked against measurements", "r²SCAN": 198.17, "RPBE": 198.18, "PBEsol": 198.26}, {"member": "bare Co(0001)", "note": "2p3/2 of Cl, bonded to 3 Co of the surface; its sort is unchecked against measurements", "r²SCAN": 198.48, "RPBE": 198.52, "PBEsol": 198.58}, {"member": "bare Cu(111)", "note": "2p3/2 of Cl, bonded to 3 Cu of the surface; its sort is unchecked against measurements", "r²SCAN": 198.29, "RPBE": 198.34, "PBEsol": 198.36}, {"member": "bare Mo(110)", "note": "2p3/2 of Cl, bonded to 3 Mo of the surface; its sort is unchecked against measurements", "r²SCAN": 199.24, "RPBE": 199.28, "PBEsol": 199.34}, {"member": "bare Ru(0001)", "note": "2p3/2 of Cl, bonded to 3 Ru of the surface; its sort is unchecked against measurements", "r²SCAN": 198.88, "RPBE": 198.94, "PBEsol": 199.02}, {"member": "bare Rh(111)", "note": "2p3/2 of Cl, bonded to 3 Rh of the surface; its sort is unchecked against measurements", "r²SCAN": 198.47, "RPBE": 198.55, "PBEsol": 198.62}, {"member": "bare Pd(111)", "note": "2p3/2 of Cl, bonded to 3 Pd of the surface; its sort is unchecked against measurements", "r²SCAN": 197.87, "RPBE": 197.97, "PBEsol": 198.03}, {"member": "bare Ta(110)", "note": "2p3/2 of Cl, bonded to 3 Ta of the surface; its sort is unchecked against measurements", "r²SCAN": 199.51, "RPBE": 199.54, "PBEsol": 199.57}, {"member": "bare W(110)", "note": "2p3/2 of Cl, bonded to 3 W of the surface; its sort is unchecked against measurements", "r²SCAN": 199.6, "RPBE": 199.65, "PBEsol": 199.69}, {"member": "bare Ir(111)", "note": "2p3/2 of Cl, bonded to 3 Ir of the surface; its sort is unchecked against measurements", "r²SCAN": 198.7, "RPBE": 198.78, "PBEsol": 198.85}, {"member": "bare Pt(111)", "note": "2p3/2 of Cl, bonded to 3 Pt of the surface; its sort is unchecked against measurements", "r²SCAN": 198.31, "RPBE": 198.41, "PBEsol": 198.48}], "agreement": {"margin": 0.1, "all methods": {"on_each_member's_sign": {"agree": 11, "disagree": 0}, "on_each_pair's_order": {"agree": 50, "disagree": 0, "too_close_to_tell": 5}}, "RPBE against r²SCAN": {"on_each_member's_sign": {"agree": 11, "disagree": 0}, "on_each_pair's_order": {"agree": 52, "disagree": 0, "too_close_to_tell": 3}, "mean_difference": 0.0582, "mean_absolute_difference_as_percent_of_the_mean_size": 0.0, "mean_absolute_difference_in_changes_between_members_as_percent_of_their_mean_size": 5.2}, "PBEsol against r²SCAN": {"on_each_member's_sign": {"agree": 11, "disagree": 0}, "on_each_pair's_order": {"agree": 50, "disagree": 0, "too_close_to_tell": 5}, "mean_difference": 0.116, "mean_absolute_difference_as_percent_of_the_mean_size": 0.1, "mean_absolute_difference_in_changes_between_members_as_percent_of_their_mean_size": 6.9}}}, {"quantity": "shift from free Si2Cl6's Cl bonded to Si, in eV", "methods_and_checks": ["Plane-wave PAW DFT in VASP 6.6.1, as the difference of total energies with and without a core hole, corrected on a surface for the hole's periodic images. Each functional takes the same structure, which r²SCAN+rVV10 in our DFT code relaxed, mostly from a learned potential's proposal. Each element's binding energies are tied to one measured line, so the functionals' agreement on their size shows little, and it's their changes between members that test them. The runs have a frozen core, and on our test molecules r²SCAN's 2p shifts of Al, Si, P and S were on average 6 to 7% larger than all-electron PySCF's, by up to 0.6 eV, and some metals' were off by as large a share or more. A small shift whose initial- and final-state parts nearly cancel can be off by a larger one. A member with unlike atoms of an element gives the sort that its note names. Unless the quantity names an element, that atom can be of another element from one member to the next, as the one that binds comes first. Outside metals each face has its own zero, its vacuum level, so a change of binding energy between faces includes that of their potentials, and spectra wouldn't show it as it stands. Members can differ in their site and coverage, and their own records have the known errors."], "members": [{"member": "bare Al(111)", "note": "2p3/2 of Cl, bonded to Al of the surface; counted from free Si2Cl6's Cl bonded to Si; its sort is unchecked against measurements", "r²SCAN": -4.22, "RPBE": -4.19, "PBEsol": -4.06}, {"member": "bare Co(0001)", "note": "2p3/2 of Cl, bonded to 3 Co of the surface; counted from free Si2Cl6's Cl bonded to Si; its sort is unchecked against measurements", "r²SCAN": -2.97, "RPBE": -3.03, "PBEsol": -2.74}, {"member": "bare Cu(111)", "note": "2p3/2 of Cl, bonded to 3 Cu of the surface; counted from free Si2Cl6's Cl bonded to Si; its sort is unchecked against measurements", "r²SCAN": -3.32, "RPBE": -3.38, "PBEsol": -3.14}, {"member": "bare Mo(110)", "note": "2p3/2 of Cl, bonded to 3 Mo of the surface; counted from free Si2Cl6's Cl bonded to Si; its sort is unchecked against measurements", "r²SCAN": -2.58, "RPBE": -2.6, "PBEsol": -2.34}, {"member": "bare Ru(0001)", "note": "2p3/2 of Cl, bonded to 3 Ru of the surface; counted from free Si2Cl6's Cl bonded to Si; its sort is unchecked against measurements", "r²SCAN": -2.53, "RPBE": -2.52, "PBEsol": -2.23}, {"member": "bare Rh(111)", "note": "2p3/2 of Cl, bonded to 3 Rh of the surface; counted from free Si2Cl6's Cl bonded to Si; its sort is unchecked against measurements", "r²SCAN": -2.85, "RPBE": -2.82, "PBEsol": -2.52}, {"member": "bare Pd(111)", "note": "2p3/2 of Cl, bonded to 3 Pd of the surface; counted from free Si2Cl6's Cl bonded to Si; its sort is unchecked against measurements", "r²SCAN": -3.31, "RPBE": -3.29, "PBEsol": -2.99}, {"member": "bare Ta(110)", "note": "2p3/2 of Cl, bonded to 3 Ta of the surface; counted from free Si2Cl6's Cl bonded to Si; its sort is unchecked against measurements", "r²SCAN": -2.06, "RPBE": -2.13, "PBEsol": -1.97}, {"member": "bare W(110)", "note": "2p3/2 of Cl, bonded to 3 W of the surface; counted from free Si2Cl6's Cl bonded to Si; its sort is unchecked against measurements", "r²SCAN": -1.94, "RPBE": -2.0, "PBEsol": -1.81}, {"member": "bare Ir(111)", "note": "2p3/2 of Cl, bonded to 3 Ir of the surface; counted from free Si2Cl6's Cl bonded to Si; its sort is unchecked against measurements", "r²SCAN": -2.2, "RPBE": -2.2, "PBEsol": -1.93}, {"member": "bare Pt(111)", "note": "2p3/2 of Cl, bonded to 3 Pt of the surface; counted from free Si2Cl6's Cl bonded to Si; its sort is unchecked against measurements", "r²SCAN": -2.36, "RPBE": -2.39, "PBEsol": -2.11}], "agreement": {"margin": 0.1, "all methods": {"on_each_member's_sign": {"agree": 11, "disagree": 0}, "on_each_pair's_order": {"agree": 52, "disagree": 0, "too_close_to_tell": 3}}, "RPBE against r²SCAN": {"on_each_member's_sign": {"agree": 11, "disagree": 0}, "on_each_pair's_order": {"agree": 52, "disagree": 0, "too_close_to_tell": 3}, "mean_difference": -0.0191, "mean_absolute_difference_as_percent_of_the_mean_size": 1.3, "mean_absolute_difference_in_changes_between_members_as_percent_of_their_mean_size": 6.0}, "PBEsol against r²SCAN": {"on_each_member's_sign": {"agree": 11, "disagree": 0}, "on_each_pair's_order": {"agree": 52, "disagree": 0, "too_close_to_tell": 3}, "mean_difference": 0.227, "mean_absolute_difference_as_percent_of_the_mean_size": 8.2, "mean_absolute_difference_in_changes_between_members_as_percent_of_their_mean_size": 12.1}}}, {"quantity": "shift from the substrate's own line, of a surface atom that the species has changed, in eV", "methods_and_checks": ["Plane-wave PAW DFT in VASP 6.6.1, as the difference of total energies with and without a core hole, corrected on a surface for the hole's periodic images. Each functional takes the same structure, which r²SCAN+rVV10 in our DFT code relaxed, mostly from a learned potential's proposal. Each element's binding energies are tied to one measured line, so the functionals' agreement on their size shows little, and it's their changes between members that test them. The runs have a frozen core, and on our test molecules r²SCAN's 2p shifts of Al, Si, P and S were on average 6 to 7% larger than all-electron PySCF's, by up to 0.6 eV, and some metals' were off by as large a share or more. A small shift whose initial- and final-state parts nearly cancel can be off by a larger one. A member with unlike atoms of an element gives the sort that its note names. Unless the quantity names an element, that atom can be of another element from one member to the next, as the one that binds comes first. Outside metals each face has its own zero, its vacuum level, so a change of binding energy between faces includes that of their potentials, and spectra wouldn't show it as it stands. Members can differ in their site and coverage, and their own records have the known errors."], "members": [{"member": "bare Al(111)", "note": "2p3/2 of surface Al bonded to 6 Al, and to Cl of the species; its sort is unchecked against measurements", "r²SCAN": 0.38, "RPBE": 0.4, "PBEsol": 0.4}, {"member": "bare Co(0001)", "note": "2p3/2 of surface Co bonded to 9 Co, and to Si of the species; its own record has a doubt; its sort is unchecked against measurements", "r²SCAN": 0.0, "RPBE": -0.05, "PBEsol": -0.08}, {"member": "bare Cu(111)", "note": "2p3/2 of surface Cu bonded to 9 Cu, and to Si of the species; the mean of 1 at -0.16 and 2 at 0.13 in r²SCAN; its sort is unchecked against measurements", "r²SCAN": 0.03, "RPBE": 0.02, "PBEsol": 0.02}, {"member": "bare Mo(110)", "note": "3d5/2 of surface Mo bonded to 10 Mo, and to 2 Si of the species; its sort is unchecked against measurements", "r²SCAN": -0.28, "RPBE": -0.29, "PBEsol": -0.3}, {"member": "bare Ru(0001)", "note": "3d5/2 of surface Ru bonded to 9 Ru, and to Si of the species; its sort is unchecked against measurements", "r²SCAN": -0.4, "RPBE": -0.39, "PBEsol": -0.4}, {"member": "bare Rh(111)", "note": "3d5/2 of surface Rh bonded to 9 Rh, and to Si of the species; its sort is unchecked against measurements", "r²SCAN": -0.18, "RPBE": -0.2, "PBEsol": -0.23}, {"member": "bare Pd(111)", "note": "3d5/2 of surface Pd bonded to 9 Pd, and to Si of the species; its sort is unchecked against measurements", "r²SCAN": 0.33, "RPBE": 0.28, "PBEsol": 0.25}, {"member": "bare Ta(110)", "note": "4f7/2 of surface Ta bonded to 10 Ta, and to 2 Si of the species; its sort is unchecked against measurements", "r²SCAN": -0.12, "RPBE": -0.12, "PBEsol": -0.13}, {"member": "bare W(110)", "note": "4f7/2 of surface W bonded to 10 W, and to Cl of the species; its sort is unchecked against measurements", "r²SCAN": -0.18, "RPBE": -0.17, "PBEsol": -0.16}, {"member": "bare Ir(111)", "note": "4f7/2 of surface Ir bonded to 9 Ir, and to Si of the species; its sort is unchecked against measurements", "r²SCAN": -0.34, "RPBE": -0.34, "PBEsol": -0.34}, {"member": "bare Pt(111)", "note": "4f7/2 of surface Pt bonded to 9 Pt, and to Si of the species; its sort is unchecked against measurements", "r²SCAN": 0.41, "RPBE": 0.34, "PBEsol": 0.3}], "agreement": {"margin": 0.1, "all methods": {"on_each_member's_sign": {"agree": 9, "disagree": 0, "too_close_to_tell": 2}, "on_each_pair's_order": {"agree": 41, "disagree": 0, "too_close_to_tell": 14}}, "RPBE against r²SCAN": {"on_each_member's_sign": {"agree": 9, "disagree": 0, "too_close_to_tell": 2}, "on_each_pair's_order": {"agree": 42, "disagree": 0, "too_close_to_tell": 13}, "mean_difference": -0.0155, "mean_absolute_difference_as_percent_of_the_mean_size": 9.4, "mean_absolute_difference_in_changes_between_members_as_percent_of_their_mean_size": 9.8}, "PBEsol against r²SCAN": {"on_each_member's_sign": {"agree": 9, "disagree": 0, "too_close_to_tell": 2}, "on_each_pair's_order": {"agree": 41, "disagree": 0, "too_close_to_tell": 14}, "mean_difference": -0.0291, "mean_absolute_difference_as_percent_of_the_mean_size": 15.1, "mean_absolute_difference_in_changes_between_members_as_percent_of_their_mean_size": 15.0}}}]}